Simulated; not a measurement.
{"material": "amorphous As₃₈Se₆₂", "nominal_atomic_percent": {"As": 38.0, "Se": 62.0}, "how_its_cells_were_made": "A learned potential (a NEP) cooled 6 melts of about 100 atoms (starting temperature 1200 K) at 0.7 K/ps, under 0.3 GPa, and another, PET-MAD, annealed them. VASP, in r²SCAN+rVV10 without spin, then relaxed each glass's atoms and volume at 0 K. The melts were cooled under a load, which was chosen to bring six trial glasses near their measured densities. So fast a quench leaves more disorder than a real glass has, and the composition may really crystallise or unmix.", "cell": "Number 1 of 6. One cell's values scatter about the glass's.", "atoms_in_the_cell": {"As": 38, "Se": 62}, "structure": {"method": "A learned potential's quench, last relaxed in r²SCAN+rVV10 by our DFT code.", "cubic_cell_side_angstrom": 14.294, "positions_angstrom": {"As": [[13.78, 13.65, 3.14], [0.5, 10.11, 0.83], [5.27, 2.17, 3.5], [12.33, 10.59, 5.5], [1.52, 10.63, 5.62], [7.03, 14.07, 8.81], [6.0, 11.91, 8.04], [10.05, 0.7, 11.62], [11.69, 6.85, 2.59], [6.08, 5.64, 6.59], [9.58, 10.9, 12.63], [7.26, 12.6, 4.93], [8.71, 7.33, 0.79], [3.57, 7.76, 6.37], [1.29, 7.35, 3.29], [13.04, 0.23, 12.85], [13.42, 7.0, 12.63], [7.1, 13.25, 12.06], [8.5, 9.56, 9.69], [13.58, 12.84, 8.18], [6.17, 6.86, 12.46], [10.59, 5.61, 5.96], [9.77, 7.79, 7.05], [6.45, 13.14, 1.02], [2.58, 0.18, 0.47], [1.43, 10.05, 10.64], [11.84, 4.19, 14.29], [11.84, 0.37, 5.67], [8.78, 2.33, 4.72], [2.68, 12.78, 12.1], [7.12, 4.21, 9.79], [2.85, 4.53, 6.35], [3.49, 8.38, 14.24], [13.3, 2.32, 11.46], [7.65, 9.46, 3.37], [11.49, 6.19, 9.6], [4.43, 5.33, 2.86], [1.42, 1.9, 1.89]], "Se": [[4.74, 3.62, 9.36], [9.43, 5.91, 2.62], [2.0, 0.75, 11.51], [4.45, 5.13, 12.63], [0.51, 11.67, 12.15], [4.35, 14.06, 2.07], [11.69, 8.26, 8.42], [8.98, 10.95, 1.96], [6.92, 7.61, 5.82], [11.72, 10.25, 13.53], [14.17, 9.32, 3.01], [3.44, 8.26, 3.98], [11.48, 11.94, 7.32], [13.99, 3.71, 13.34], [6.59, 8.18, 1.65], [3.41, 1.76, 13.13], [2.9, 10.44, 0.97], [9.44, 0.51, 6.19], [3.73, 0.21, 6.95], [3.12, 9.93, 7.31], [9.41, 12.46, 3.73], [2.43, 8.28, 12.02], [10.04, 11.33, 10.29], [6.31, 10.6, 10.04], [13.07, 5.0, 1.9], [12.64, 9.11, 11.69], [10.66, 2.29, 3.2], [2.51, 4.26, 3.95], [1.54, 6.5, 6.82], [13.77, 6.15, 10.38], [7.93, 11.17, 6.79], [2.3, 1.54, 8.26], [7.64, 5.54, 13.85], [7.99, 4.42, 7.57], [8.76, 8.72, 11.94], [10.99, 2.9, 11.17], [14.05, 9.39, 6.7], [1.46, 0.5, 3.87], [10.4, 9.21, 5.19], [5.89, 1.18, 7.21], [11.2, 6.21, 13.12], [12.23, 2.62, 4.9], [3.6, 5.35, 10.45], [13.43, 1.19, 1.55], [6.93, 6.57, 10.16], [1.09, 2.96, 6.83], [0.84, 12.86, 6.28], [14.18, 12.43, 1.04], [11.88, 13.57, 10.93], [6.28, 4.46, 4.29], [3.07, 11.72, 9.97], [5.56, 0.17, 10.67], [12.89, 0.83, 7.78], [5.73, 11.8, 13.45], [4.93, 3.38, 1.45], [11.82, 4.63, 7.75], [7.44, 1.19, 3.07], [7.29, 0.58, 13.86], [1.87, 6.84, 1.0], [10.88, 0.5, 13.87], [12.55, 6.4, 4.82], [5.87, 11.07, 3.7]]}}, "density": {"method": "The volume that VASP's r²SCAN+rVV10 gave after the learned potential's quench.", "known_error": "It was about 4% under the measured density in 32 chalcogenide glasses and films.", "g_per_cm3": 4.4}, "thermal_conductivity": {"method": "Calculated by the harmonic theory of Allen and Feldman, in r²SCAN+rVV10 without spin, by our plane-wave PAW DFT code. That relaxed the cell's atoms again at its volume, to 0.003 eV/Å, and found its force constants by perturbation theory, at 300 eV and Γ. They were interpolated to 4×4×4 wavevectors, with the long-ranged forces of the Born charges. A mode's diffusivity sums its couplings to the others by the heat flux, and we gave that sum's delta function a Gaussian's standard deviation of 0.39 meV, which is four spacings of the lower half of the modes. The modes have Bose–Einstein statistics, and the structure is frozen at every temperature. Anharmonicity, the long free paths of sound waves, any electrons' heat and a film's interfaces are left out.", "known_error": "It usually reads low, and it failed its check on changes. For about 35 chalcogenide glasses and films at room temperature, it gave a median of about 0.75 of the measured value, and 0.6 to 1.15 for eight in ten. Most bulk selenides read about 0.7, as did Ge₂Sb₂Te₅, the best-measured film, while one laboratory's films and two Te-rich glasses mostly read high. It followed the changes among bulk Ge–Ga–Se glasses, but among like tellurides it did worse than assuming none. Other temperatures are unchecked, and many such glasses soften or crystallise below 600 K.", "at_300_k_w_per_m_k": 0.143, "along_x_y_and_z_at_300_k_w_per_m_k": [0.124, 0.143, 0.161], "by_temperature_w_per_m_k": {"100 K": 0.127, "150 K": 0.136, "200 K": 0.14, "250 K": 0.142, "300 K": 0.143, "400 K": 0.144, "500 K": 0.145, "600 K": 0.145}}, "dielectric_response": {"method": "Perturbation theory in r²SCAN+rVV10 by our DFT code, on one shifted k-point, with the ions' part from the harmonic modes at Γ. One soft mode can dominate that part in a cell.", "known_error": "These weren't checked against measurements, and defect levels in a quenched cell's gap can inflate them. In 99 chalcogenide cells the electronic constant was a median 6% above that of a method in VASP, and the static one 9%.", "electronic_dielectric_constant": 8.1, "static_dielectric_constant": 12.2, "mean_born_charges_e": {"As": 1.62, "Se": -1.0}}, "run_times": ["r²SCAN+rVV10 relaxation, perturbation theory with a field and Allen–Feldman sums in our DFT code (100 atoms): 1,010 s on 16 vCPUs (AMD EPYC)."]}